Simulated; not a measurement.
{"formula": "BiBr11", "space_group": "P-1", "property": "electric field gradients and quadrupole couplings", "method": {"name": "r²SCAN+rVV10", "program": "dft", "known_error": "In our tests on 74 crystals, 83 quadrupole couplings of various elements lay typically 10% from the measured ones, and within 25% four times in five, though small ones can be far off."}, "notes": ["The gradients are for atoms at rest. Vzz is the tensor's principal value of largest size. A coupling is the size of eQVzz/h, for the isotope's tabulated quadrupole moment Q (Stone, IAEA, INDC(NDS)-0833, 2021, and for Bi arXiv:2503.19488). A site's number counts its element's sites in the structure's order. The gradients are calculated with harder PAW data than usual, which can change the gradients at elements other than Bi by about a tenth.", "Spin–orbit coupling is left out, which can move the gradients at and beside Bi. In our tests it moved some heavy elements' by next to nothing, and Bi's in Bi₂Se₃ by over half.", "The remaining notes are on the crystal's structure and ground state.", "The gap of a halide in r²SCAN+rVV10 is typically 25 to 35% too narrow, by our tests.", "With spin–orbit coupling a gap in r²SCAN+rVV10 is usually too narrow, so it needn't be nearer the real one than the gap without."], "caution": "Some of these results are doubtful; see the notes after them.", "values": {"sites": {"Bi": {"Vzz_1e21_V_per_m2": 34.4, "asymmetry": 0.77, "Vzz_axis": "at 82° to its shortest bond (to Br)", "isotope": "209Bi", "quadrupole_coupling_size_MHz": 351, "highest_NQR_line_MHz": 55.5}, "Br1": {"Vzz_1e21_V_per_m2": 114, "asymmetry": 0.11, "isotope": "79Br", "quadrupole_coupling_size_MHz": 854, "highest_NQR_line_MHz": 428}, "Br2": {"Vzz_1e21_V_per_m2": -29.4, "asymmetry": 0.53, "isotope": "79Br", "quadrupole_coupling_size_MHz": 219, "highest_NQR_line_MHz": 115}, "Br3": {"Vzz_1e21_V_per_m2": 42.1, "asymmetry": 0.95, "isotope": "79Br", "quadrupole_coupling_size_MHz": 314, "highest_NQR_line_MHz": 179}, "Br4": {"Vzz_1e21_V_per_m2": 115, "asymmetry": 0.07, "isotope": "79Br", "quadrupole_coupling_size_MHz": 861, "highest_NQR_line_MHz": 431}, "Br5": {"Vzz_1e21_V_per_m2": 75.0, "asymmetry": 0.52, "isotope": "79Br", "quadrupole_coupling_size_MHz": 560, "highest_NQR_line_MHz": 292}, "Br6": {"Vzz_1e21_V_per_m2": -56.1, "asymmetry": 0.44, "isotope": "79Br", "quadrupole_coupling_size_MHz": 418, "highest_NQR_line_MHz": 216}}}, "structure": {"cell": {"a": 7.37, "b": 8.379, "c": 7.978, "alpha": 61.83, "beta": 86.26, "gamma": 82.16}, "sites": [["Bi", "1a", 0, 0, 0], ["Br", "1f", 0.5, 0, 0.5], ["Br", "2i", 0.0278, 0.2578, 0.1243], ["Br", "2i", 0.0608, 0.7329, 0.3902], ["Br", "2i", 0.3124, 0.5294, 0.321], ["Br", "2i", 0.3633, 0.0911, 0.0269], ["Br", "2i", 0.4328, 0.6762, 0.7364]], "relaxed_in": "r²SCAN+rVV10", "starting_structure": "a calculated one from the Alexandria database"}, "ground_state": {"method": "r²SCAN+rVV10", "program": "dft", "energy_above_hull_meV_per_atom": 97, "magnetic_order": "none"}, "notes_on_the_results": {"notes": ["By Löwdin's projections, Bi's p orbital along the axis of Vzz holds 0.61 electrons, and the two across it 0.70 each on average. These counts move charge from anions to cations, so they compare only between sites with like neighbours, and to about 0.03 electron. In our tests an imbalance of under 0.2 electron followed the gradient poorly.", "Where the asymmetry is near 1, Vzz's sign and axis say little.", "The remaining notes are on the crystal's structure and ground state.", "The crystal's relaxation moved far from the starting structure."]}, "run_times": {"this_property": ["r²SCAN+rVV10 single point with electric field gradients (12 atoms, 120 k-points, 800 eV cutoff): 99 s on 16 vCPUs (Intel Xeon).", "r²SCAN+rVV10 single point (12 atoms, 120 k-points): 24 s on 16 vCPUs (Intel Xeon).", "Together these used 33 vCPU-minutes."]}}